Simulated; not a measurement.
{"formula": "YGa2BO6", "space_group": "C2/c", "property": "relaxed structure and formation energy", "method": {"name": "r²SCAN", "program": "dft", "known_error": "On oxides and halides in our tests, it missed measured formation enthalpies by 0.07 eV per atom and volumes by 1% on average. Its competing phases and elements may have used one too. Put on one zero, their energies agreed within 0.13 meV per atom in nine of ten, but about one magnetic run in fifty ended in another state."}, "notes": ["A learned potential took the relaxation's first steps, and DFT finished it. No distortion of lower symmetry was looked for, except any that an order of spins or orbitals brings, so the crystal may be unstable against one.", "The hull is built from a list of measured and predicted phases of these elements, in the same method. Most of those were relaxed by a learned potential and then loosely by DFT, which in a few left the potential's cell as it was.", "In our tests the cohesive energies of 22 transition metals missed by 0.4 eV per atom on average, and a compound carries its elements' errors in proportion.", "A label such as O1 counts that element's sites, in the structure's order.", "Our list of phases has no other structure of this formula, so none was compared.", "The gap in r²SCAN is typically 20 to 30% too narrow, by our tests."], "values": {"formation_energy_eV_per_atom": -2.648, "energy_above_hull_meV_per_atom": 83, "cohesive_energy_eV_per_atom": 5.95, "band_gap_eV": 4.19, "gap_is_direct": false, "least_direct_gap_eV": 4.25, "density_g_per_cm3": 4.87, "volume_Å3_per_atom": 11.42, "magnetic_order": "none", "dimensions_of_bonding": 3, "is_polar": false, "nearest_neighbours_Å": {"B–O": 1.44, "Ga–O": 1.82, "Y–O": 2.26}, "neighbours": {"Y": "8 O (2 at 2.26, 2 at 2.44 and 4 at 2.46 Å) [2 more O at 3.16 Å]", "Ga": "4 O (2 at 1.82, 1 at 1.85 and 1 at 1.87 Å) [GaO₄, with angles of 91 to 133°]", "B": "4 O (2 at 1.44 and 2 at 1.50 Å)", "O1": "1 B at 1.44 Å, 1 Ga at 1.82 Å (B–O–Ga 150°) and 1 Y at 2.26 Å", "O2": "1 B at 1.50 Å, 1 Ga at 1.85 Å (B–O–Ga 130°) and 2 Y at 2.44 and 2.46 Å", "O3": "2 Ga at 1.82 and 1.87 Å (117° apart) and 1 Y at 2.46 Å"}, "shortest_distances_of_other_pairs_Å": {"Ga–Ga": 3.15, "Y–Ga": 3.25}, "lowest_mixture_of_other_formulas": [{"formula": "Ga2O3", "space_group": "C2/m", "share_of_atoms": 0.5, "formation_energy_eV_per_atom": -2.087, "structure_is_from": "the Materials Project"}, {"formula": "YBO3", "space_group": "Cmcm", "share_of_atoms": 0.5, "formation_energy_eV_per_atom": -3.377, "structure_is_from": "the Materials Project"}], "energy_above_that_mixture_meV_per_atom": 83}, "structure": {"cell": {"a": 10.333, "b": 8.498, "c": 5.88, "beta": 117.74}, "sites": [["Y", "4e", 0, 0.1737, 0.25], ["Ga", "8f", 0.1984, 0.433, 0.1473], ["B", "4e", 0, 0.8221, 0.25], ["O", "8f", 0.0859, 0.2636, 0.9843], ["O", "8f", 0.0994, 0.0755, 0.6931], ["O", "8f", 0.1631, 0.4021, 0.4277]], "relaxed_in": "r²SCAN", "before_relaxation": {"source": "a calculated one from the Alexandria database", "space_group": "C2/c", "cell": {"a": 10.491, "b": 8.588, "c": 5.955, "beta": 117.96}, "sites": [["Y", "4e", 0, 0.1742, 0.25], ["Ga", "8f", 0.199, 0.4324, 0.1438], ["B", "4e", 0, 0.8216, 0.25], ["O", "8f", 0.084, 0.2638, 0.9845], ["O", "8f", 0.0989, 0.076, 0.6945], ["O", "8f", 0.1642, 0.4026, 0.4245]]}}, "notes_on_the_results": {"notes": ["Through its 8 O, Y shares edges with 2 Y, 2 Ga and 3 B, and corners with 6 Ga. Through its 4 O, Ga shares an edge with 1 Y, and corners with 3 Y, 2 Ga (Ga–O–Ga 117°) and 2 B. Through its 4 O, B shares edges with 3 Y, and corners with 4 Ga.", "The formation energy is relative to hcp Y (ferromagnetic in r²SCAN, unlike the real metal; the moments lower that metal by about 40 meV per Y atom), α-Ga, α-rhombohedral B and O₂ molecules.", "No moments survive from a start with parallel spins.", "The band gap is indirect, from the zone-boundary point k = (1, 0, 0) to Γ. The least direct gap lies at Γ. Here k is in the reciprocal axes of the conventional cell."]}, "run_times": {"relaxation_and_ground_state": ["The learned potential PET-MAD, first guess at the structure, which DFT may not use (20 atoms): 15 s on 4 vCPUs (AMD EPYC).", "r²SCAN single point (20 atoms, 45 k-points, spin-polarised): 15 s on 4 vCPUs (AMD EPYC).", "r²SCAN single point (20 atoms, 180 k-points): 9 s on 16 vCPUs (AMD EPYC).", "r²SCAN relaxation (20 atoms, 45 k-points, 5 steps): 10 s on 16 vCPUs (AMD EPYC).", "r²SCAN single point with band energies (20 atoms, 45 k-points, bands at 96 k-points): 10 s on 16 vCPUs (AMD EPYC).", "r²SCAN single point with band energies (20 atoms, 45 k-points, bands at 18 k-points): 13 s on 4 vCPUs (AMD EPYC).", "Together these used 11 vCPU-minutes."]}}